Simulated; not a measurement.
{"formula": "MgTi4Pt5", "space_group": "P4/mmm", "property": "electric field gradients and quadrupole couplings", "method": {"name": "r²SCAN", "program": "dft", "known_error": "These runs use the DFT code's usual PAW data, as the ground state did."}, "notes": ["The gradients are for atoms at rest. Vzz is the tensor's principal value of largest size. A coupling is the size of eQVzz/h, for the isotope's tabulated quadrupole moment Q (Stone, IAEA, INDC(NDS)-0833, 2021). A site's number counts its element's sites in the structure's order.", "Spin–orbit coupling is left out, which can move the gradients at and beside Pt. In our tests it moved some heavy elements' by next to nothing, and Bi's in Bi₂Se₃ by over half.", "The gradients are those of the magnetic state, whose order, uneven filling of the orbitals or slight distortion can give a site a gradient or an asymmetry that the structure's symmetry forbids. Where it makes a site's atoms differ, the largest is given. An NQR line leaves out the hyperfine field of that order, which would split it.", "The remaining notes are on the crystal's structure and ground state.", "r²SCAN can give a metal moments that are too large, or that the real one lacks, and can choose the wrong order."], "caution": "Some of these results are doubtful; see the notes after them.", "values": {"sites": {"Mg": {"Vzz_1e21_V_per_m2": -0.09, "asymmetry": 0.0, "isotope": "25Mg", "quadrupole_coupling_size_MHz": 0.412, "highest_NQR_line_MHz": 0.124}, "Ti1": {"Vzz_1e21_V_per_m2": null}, "Ti2": {"Vzz_1e21_V_per_m2": 0.8, "asymmetry": 0.0, "isotope": "49Ti", "quadrupole_coupling_size_MHz": 4.79, "highest_NQR_line_MHz": 1.03}, "Pt1": {"Vzz_1e21_V_per_m2": -6.49, "asymmetry": 0.0, "Vzz_axis": "along c"}, "Pt2": {"Vzz_1e21_V_per_m2": 12.0, "asymmetry": 0.0, "Vzz_axis": "along c"}, "Pt3": {"Vzz_1e21_V_per_m2": -9.06, "asymmetry": 0.0, "Vzz_axis": "along c"}}}, "structure": {"cell": {"a": 2.844, "c": 19.038}, "sites": [["Mg", "1a", 0, 0, 0], ["Ti", "2g", 0, 0, 0.1971], ["Ti", "2g", 0, 0, 0.399], ["Pt", "1d", 0.5, 0.5, 0.5], ["Pt", "2h", 0.5, 0.5, 0.1004], ["Pt", "2h", 0.5, 0.5, 0.2983]], "relaxed_in": "r²SCAN", "starting_structure": "a calculated one from the Alexandria database"}, "ground_state": {"method": "r²SCAN", "program": "dft", "energy_above_hull_meV_per_atom": 14, "magnetic_order": "antiferromagnetic", "kind_of_order_is_decided_in_this_method": false}, "notes_on_the_results": {"notes": ["In 10²¹ V/m², Vzz comes out as +0.1 (asymmetry 0.00) at Ti1. That isn't given as a value, since it changes much with the k-points.", "By Löwdin's projections in the DFT code, Pt1's d orbitals hold 8.92 electrons, and dxy + dx²−y² − (dxz + dyz)/2 − dz² is −0.02, with z along the axis of Vzz; Pt2's d orbitals hold 9.11 electrons, and dxy + dx²−y² − (dxz + dyz)/2 − dz² is −0.07, with z along the axis of Vzz; Pt3's d orbitals hold 8.91 electrons, and dxy + dx²−y² − (dxz + dyz)/2 − dz² is −0.01, with z along the axis of Vzz. These counts move charge from anions to cations, so they compare only between sites with like neighbours, and to about 0.03 electron. A positive imbalance makes Vzz more positive, but uneven p orbitals, which aren't counted, often outweigh it.", "The gradient at Pt1, Pt2 and Pt3 is what is left of large parts that cancel.", "At Mg and Ti2, a coarser mesh of k-points may change the gradient by up to a quarter, or by 0.04 × 10²¹ V/m² where it is small.", "We haven't compared a gradient at Pt1, Pt2 and Pt3 with measurement, so the known error doesn't cover it.", "The remaining notes are on the crystal's structure and ground state.", "The magnetic order is undecided, since the lowest states are too close to rank with confidence."]}, "run_times": {"this_property": ["r²SCAN single point with electric field gradients (20 atoms, 648 k-points, spin-polarised): 2.1 min on 16 vCPUs (Intel Xeon).", "r²SCAN single point with electric field gradients on a coarser k-mesh as a check (20 atoms, 288 k-points, spin-polarised): 2.2 min on 4 vCPUs (Intel Xeon).", "r²SCAN single point (20 atoms, 288 k-points, spin-polarised): 31 s on 16 vCPUs (AMD EPYC).", "Together these used 51 vCPU-minutes."]}}